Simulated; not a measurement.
{"material": "amorphous Si₂N₂O", "defect": "Ge in place of Si", "method": "These results are calculated by density functional theory, in the hybrid HSE06 unless a key names another functional. The film is modelled by 6 periodic cells, with no surface, which were chosen from 32 for a low energy, a wide gap and few dangling bonds. First the learned potential PET-MAD-S 1.6 quenched 1 from the melt at about 60 K/ps, with springs to keep hot anions from pairing; learned NEP potentials quenched 5 from the melt at about 4 K/ps and a chosen density, with springs against gas molecules, and the learned PET-MAD-S 1.6 annealed those. r²SCAN then aged each by keeping whichever of over 100 local disturbances lowered it, and r²SCAN+rVV10 relaxed it to zero stress. Plain r²SCAN then relaxed its atoms once more. Each site is a random Si atom of a cell. The film only relaxes about the defect, and isn't melted or annealed with it, so an impurity that was there during growth may be bonded otherwise. Our plane-wave PAW DFT code relaxed each charge at fixed volume and spin, first in r²SCAN (500 eV) from distorted starts and from the neighbouring charges' structures, and then in HSE06 (450 eV) from the best of those, at the k-point (¼, ¼, ¼), with Γ too for the band edges. Spin–orbit coupling and zero-point motion are left out. Charged cells have Kumagai and Oba's correction, and vertical levels that of Gake et al., both in our own code, with the film's dielectric constants from perturbation theory in r²SCAN, at Γ in one to three of its cells.", "known_error": "In our tests, mostly on vacancies, H and main-group guests in oxides and nitrides, a site's thermodynamic level in HSE06 moved by 0.05 eV in VASP at the same structures (root mean square), by 0.2 in a cell four times as large, and by 0.2 with 60% more starts, which moved a mean of six sites by 0.1. Most hardly moved, and a few by 1 eV or more. Those starts moved HSE06's vertical levels by 0.4 eV, and formation energies in both HSE06 and r²SCAN by 0.2, apart from two sites in Si₃N₄. Where we compared them, HSE06's gaps of such cells lay from about 1.5 eV under measured ones (SiO₂ and AlN) to about 1 over (Nb₂O₅), so whether a level near an edge is in a real film's gap isn't settled.", "check_against_measurements": "We found no measured level of an identified defect in an amorphous nitride. In HSE06, eleven vertical levels in amorphous oxides were 0.9 eV from measured absorption, photoemission and detrapping energies (root mean square), which misses our bar of 0.6, though an absorption also has the attraction that these leave out. The error in a change was 1.2 eV, against 2.1 for predicting none. HSE06's thermodynamic levels in two silicate glasses failed against redox potentials in melts: under 80% of pairs were in order, and changes were worse than predicting none. A melt compensates each charge and these cells don't, and the errors follow the defect's charge, by about 1 eV for each unit.", "definitions": "A level is the Fermi level at which two relaxed charges are equal in energy, whatever barrier lies between them. A vertical level keeps the atoms of its first charge, and has no attraction between electron and hole. Each method's edges are its own highest filled and lowest empty levels of the same cell with nothing added. They can be tail states, and they and the film's own traps can lie on the miscoordinated atoms that a fast quench leaves. U is the level at which a charge gains an electron less that at which it loses one. It is given only at sites where every carrier is on or beside the defect, and the spin on the Ge changes in both steps with no bond between anions made or broken, so its mean needn't be the difference of the mean levels. A carrier counts as spread if under about half of it lies in a sphere of 15 atoms' volume. So small a cell can't hold a shallow, hydrogen-like state. A state with no unpaired electron is spin-restricted. Each method has its own state of each charge, which is the lowest that it found, except that one with a spread carrier has to be 0.7 eV lower to count, and one with a carrier trapped elsewhere 0.5 eV. Charges that weren't tried can be lower, as the film itself can trap further carriers. A bond is any contact within 0.45 Å of the covalent radii's sum that no third atom bridges at over 80°. Formation energies have the Fermi level at the method's own valence edge, and exchange atoms with Ge and Si. They leave out what the glass itself gained, where undoing the defect shows a gain. If the Ge held all the change, its formal valence would be the charge plus 4. An atom's spin or share is that in its Voronoi cell.", "charges_tried": ["+1", "0", "−1", "−2"], "site": "5 of 6", "place_angstrom": [3.5, 2.04, 7.45], "bonds_of_the_Si_that_was_there_in_r2scan": "O at 1.65, O at 1.66, N at 1.71, N at 1.72 Å", "the_host_cells_atoms_by_number_of_bonds_in_r2scan": {"N": {"2": 1, "3": 41, "4": 2}, "O": {"2": 22}, "Si": {"4": 43, "5": 1}}, "structure_before_relaxing_made_from_the_r2scan_host": {"lattice_angstrom": [[11.337, 0.254, -0.166], [0.25, 10.984, -0.148], [-0.163, -0.148, 10.613]], "positions_angstrom": {"N1": [8.77, 9.13, 2.86], "N2": [8.17, 6.69, 4.06], "N3": [2.21, 6.44, 2.21], "N4": [10.74, 3.15, 1.56], "N5": [10.92, 9.67, 0.27], "N6": [0.51, 2.91, 10.1], "N7": [9.17, 7.46, 9.51], "N8": [11.46, 5.09, 3.51], "N9": [9.17, 4.62, 10.14], "N10": [5.64, 9.97, 2.73], "N11": [2.77, 4.83, 10.33], "N12": [8.68, 7.69, 6.68], "N13": [3.48, 1.18, 2.65], "N14": [6.34, 8.63, 5.38], "N15": [10.79, 10.63, 2.88], "N16": [7.32, 0.22, 6.13], "N17": [9.13, 4.55, 5.44], "N18": [8.39, 0.29, 0.86], "N19": [7.36, 4.24, 8.06], "N20": [2.13, 9.41, 2.17], "N21": [6.39, 2.25, 1.66], "N22": [6.63, 4.73, 0.22], "N23": [3.69, 10.61, 0.24], "N24": [2.83, 3.4, 8.26], "N25": [6.66, 5.74, 5.85], "N26": [4.66, 9.15, 8.93], "N27": [-0.02, 8.02, 7.86], "N28": [7.24, 9.33, 8.19], "N29": [7.6, 2.59, 5.81], "N30": [10.2, 1.32, 5.37], "N31": [10.31, 1.21, 9.96], "N32": [4.44, 4.2, 2.03], "N33": [9.78, 2.94, 7.61], "N34": [3.45, 2.3, 0.21], "N35": [5.73, 0.41, 10.11], "N36": [-0.3, 5.66, 1.09], "N37": [4.19, 8.08, 0.94], "N38": [4.15, 10.43, 4.59], "N39": [1.0, 0.55, 1.45], "N40": [5.65, 1.64, 4.31], "N41": [7.08, 4.03, 3.27], "N42": [8.21, 1.09, 3.54], "N43": [3.41, 0.74, 8.56], "N44": [2.04, 3.66, 2.07], "O45": [8.64, 6.83, 1.38], "O46": [0.62, 1.98, 3.82], "O47": [2.84, 9.79, 6.75], "O48": [6.75, 6.8, 8.35], "O49": [4.02, 7.91, 3.65], "O50": [6.67, 9.06, 0.22], "O51": [5.06, 2.29, 6.97], "O52": [0.52, 1.46, 7.72], "O53": [2.27, 8.54, 9.3], "O54": [2.73, 1.44, 6.12], "O55": [5.36, 10.58, 6.89], "O56": [0.43, 7.13, 10.02], "O57": [11.25, 7.84, 2.88], "O58": [0.29, 3.57, 5.98], "O59": [11.05, 6.5, 5.73], "O60": [10.46, 8.98, 5.14], "O61": [1.41, 10.69, 4.75], "O62": [4.72, 5.31, 7.98], "O63": [9.66, 9.9, 8.8], "O64": [2.25, 6.2, 8.05], "O65": [7.69, 2.3, 9.94], "O66": [6.42, 7.59, 2.35], "Si67": [3.5, 2.73, 1.89], "Si68": [10.39, 7.86, 6.36], "Si69": [8.01, 7.57, 2.63], "Si70": [0.58, 3.35, 2.93], "Si71": [7.11, 1.43, 0.35], "Si72": [10.76, 5.04, 5.11], "Si73": [2.3, 3.22, 9.9], "Si74": [8.93, 10.81, 2.35], "Si75": [6.29, 5.47, 7.53], "Si76": [9.74, 10.73, 10.17], "Si77": [7.59, 3.95, 9.79], "Si78": [2.58, -0.01, 1.77], "Si79": [4.69, 0.44, 3.59], "Si80": [3.08, 7.94, 2.29], "Si81": [6.16, 4.05, 1.64], "Si82": [10.33, 8.99, 3.55], "Si83": [6.17, 1.63, 5.98], "Si84": [8.44, 3.68, 6.85], "Si85": [0.15, 1.75, 0.7], "Si86": [1.32, 7.36, 8.69], "Si87": [10.75, 4.36, 0.34], "Si88": [8.49, 1.17, 5.27], "Si89": [0.49, 6.15, 2.53], "Si90": [9.52, 6.41, 0.11], "Si91": [6.78, 9.85, 6.6], "Si92": [10.94, 2.48, 6.42], "Si93": [6.19, 9.74, 9.46], "Si94": [2.82, 10.85, 5.51], "Si95": [10.83, 2.22, 8.73], "Si96": [7.42, 7.27, 5.51], "Si97": [6.92, 2.29, 3.3], "Si98": [4.01, 0.77, 10.15], "Si99": [7.69, 5.04, 4.53], "Si100": [-0.05, 0.58, 4.32], "Si101": [3.54, 8.89, 10.19], "Si102": [8.02, 7.8, 8.29], "Si103": [5.09, 9.05, 4.19], "Si104": [0.59, 9.96, 1.65], "Si105": [10.56, 8.5, 9.36], "Si106": [3.0, 5.06, 1.48], "Si107": [4.04, 10.19, 7.76], "Si108": [3.27, 5.05, 8.63], "Si109": [5.71, 8.76, 1.49], "Ge110": [3.5, 2.04, 7.45]}}, "gap_in_hse06_ev": 4.71, "gap_in_r2scan_ev": 3.81, "levels": [{"charges": "+1/0", "above_valence_edge_in_hse06_ev": 0.36, "below_conduction_edge_in_hse06_ev": 4.35, "above_valence_edge_in_r2scan_ev": -0.2, "notes_on_hse06": ["Here a carrier lies mainly on the film's atoms beyond the defect's first neighbours at charge +1, in a trap that the film has anyway or that the defect made."]}, {"charges": "0/−1", "above_valence_edge_in_hse06_ev": 4.35, "below_conduction_edge_in_hse06_ev": 0.36, "above_valence_edge_in_r2scan_ev": 3.6}, {"charges": "−1/−2", "above_valence_edge_in_hse06_ev": 2.52, "below_conduction_edge_in_hse06_ev": 2.19, "above_valence_edge_in_r2scan_ev": 1.86}, {"charges": "0/−2", "above_valence_edge_in_hse06_ev": 3.44, "below_conduction_edge_in_hse06_ev": 1.28, "above_valence_edge_in_r2scan_ev": 2.73}], "vertical_levels": [{"from_charge": "−1", "to_charge": "0", "above_valence_edge_in_hse06_ev": 2.15, "below_conduction_edge_in_hse06_ev": 2.57}, {"from_charge": "−1", "to_charge": "−2", "above_valence_edge_in_hse06_ev": 5.48, "below_conduction_edge_in_hse06_ev": -0.77, "notes_on_hse06": ["Here it lies within the conduction band."]}], "u_by_charge_in_hse06_ev": {"−1": -1.82}, "states_in_hse06": [{"charge": "+1", "unpaired_electrons": 1, "carriers": "some trapped elsewhere in the film", "lowest_of_the_charges_tried_at_fermi_levels": "below 0.36 eV", "formation_energy_in_r2scan_ev": 3.29, "correction_included_in_hse06_ev": 0.35, "bonds_of_the_added_Ge": "O at 1.76, O at 1.77, N at 1.80, N at 1.80 Å", "atoms_with_most_spin": [{"atom": "N22", "spin": 0.84, "from_the_added_atom_angstrom": 5.3, "bonds": "Si at 1.74, Si at 1.75 Å"}], "unpaired_electrons_tried_in_either_method": [1], "starts": {"HSE06": 3, "r²SCAN": 8}, "largest_force_ev_per_angstrom": 0.012}, {"charge": "0", "unpaired_electrons": 0, "lowest_of_the_charges_tried_at_fermi_levels": "above 0.36 eV and below 3.44 eV", "formation_energy_in_r2scan_ev": 3.09, "bonds_of_the_added_Ge": "O at 1.76, O at 1.77, N at 1.80, N at 1.80 Å", "unpaired_electrons_tried_in_either_method": [0], "starts": {"HSE06": 1, "r²SCAN": 17}, "largest_force_ev_per_angstrom": 0.008}, {"charge": "−1", "unpaired_electrons": 1, "carriers": "on or beside the defect", "formation_energy_in_r2scan_ev": 6.68, "correction_included_in_hse06_ev": 0.22, "bonds_of_the_added_Ge": "O at 1.89, N at 1.90, O at 1.92, N at 1.94 Å", "atoms_with_most_spin": [{"atom": "Ge110", "spin": 0.49}, {"atom": "O51", "spin": 0.14, "from_the_added_atom_angstrom": 1.9, "bonds": "Si at 1.58, Ge at 1.92 Å"}, {"atom": "N24", "spin": 0.13, "from_the_added_atom_angstrom": 1.9, "bonds": "Si at 1.68, Si at 1.71, Ge at 1.90 Å"}, {"atom": "O54", "spin": 0.12, "from_the_added_atom_angstrom": 1.9, "bonds": "Si at 1.59, Ge at 1.89 Å"}], "other_minima": [{"uncorrected_energy_over_this_in_hse06_ev": 0.23, "unpaired_electrons": 1}], "unpaired_electrons_tried_in_either_method": [1], "starts": {"HSE06": 2, "r²SCAN": 14}, "largest_force_ev_per_angstrom": 0.028, "relaxed_positions_of_atoms_that_moved_over_0.15_angstrom": {"N24": [2.64, 3.57, 8.33], "O51": [5.38, 2.23, 7.13], "O54": [2.43, 1.32, 5.94], "O61": [1.37, 10.47, 4.63], "O64": [2.33, 6.35, 8.12], "Ge110": [3.46, 2.29, 7.19]}}, {"charge": "−2", "unpaired_electrons": 0, "carriers": "on or beside the defect", "lowest_of_the_charges_tried_at_fermi_levels": "above 3.44 eV", "formation_energy_in_r2scan_ev": 8.54, "correction_included_in_hse06_ev": 0.84, "bonds_of_the_added_Ge": "O at 1.81, N at 1.85, N at 1.87, Si at 2.46 Å", "other_minima": [{"uncorrected_energy_over_this_in_hse06_ev": 0.11, "unpaired_electrons": 0}], "unpaired_electrons_tried_in_either_method": [0, 2], "starts": {"HSE06": 2, "r²SCAN": 31}, "largest_force_ev_per_angstrom": 0.026, "relaxed_positions_of_atoms_that_moved_over_0.15_angstrom": {"N16": [7.96, -0.35, 6.06], "N25": [6.72, 5.83, 5.74], "N29": [7.49, 2.38, 6.0], "N40": [5.57, 1.79, 4.33], "O48": [6.75, 6.66, 8.16], "O51": [5.34, 3.99, 6.32], "O54": [2.59, 1.43, 6.04], "O55": [5.55, 10.64, 6.9], "O60": [10.58, 8.9, 5.1], "O62": [4.67, 5.52, 8.13], "Si75": [6.12, 5.28, 7.31], "Si83": [5.73, 2.48, 5.95], "Si88": [8.4, 1.01, 5.35], "Si91": [6.96, 9.85, 6.58], "Si107": [4.19, 10.22, 7.7], "Ge110": [3.72, 2.08, 7.3]}}]}